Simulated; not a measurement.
{"material": "Si₀.₀₆₂₅Ge₀.₈₇₅Sn₀.₀₆₂₅/Si₀.₂₅Ge₀.₇₅ on Si₀.₂₅Ge₀.₇₅(001)", "family": "junctions of silicon, germanium and tin", "design": {"substrate": "Si0.25Ge0.75", "face": "001", "first": "Si0.0625Ge0.875Sn0.0625", "second": "Si0.25Ge0.75"}, "junction": "Si₀.₀₆₂₅Ge₀.₈₇₅Sn₀.₀₆₂₅/Si₀.₂₅Ge₀.₇₅ on Si₀.₂₅Ge₀.₇₅(001)", "substrate": "Si0.25Ge0.75", "face": "001", "method": "VASP. Each layer is strained to the substrate's lattice and relaxed in r²SCAN+rVV10. Its band edges are HSE06's, plus the shift that spin–orbit coupling gives the valence edge in r²SCAN. A superlattice of the two, relaxed in r²SCAN, lines them up. An alloy's conduction edge is the centre of its lowest unfolded valley. Its valence edge comes from the centre of its cell's three top levels, split again by the standard three-band formula, with its parents' calculated splitting under this strain and the cell's own strength of spin–orbit coupling.", "check_against_measurements": {"summary": "Against 19 measured junctions on (001), the barrier for holes missed by 0.10 eV on average, which passed narrowly. Most were measured by only one laboratory each, 17 have pure silicon as one side, and only three differ in tin, by up to 10%. The four barriers for electrons all join silicon to alloys with at most 35% germanium, so those in germanium-rich or tin alloys are unchecked, as are junctions of germanium with its tin alloys, the (110) face and the gaps.", "properties": {"barrier for holes": {"bar": "met", "least_change_taken_as_resolved": "0.2 eV"}, "barrier for electrons": {"bar": "missed, with only four measured junctions against the six needed, though those were 0.05 eV off on average", "least_change_taken_as_resolved": "0.2 eV"}}}, "limits": "The atoms are at rest and the interfaces abrupt. Each layer is taken as coherent and uniform, whether or not it could be grown so. This method's gaps are mostly too small, by up to about 0.3 eV in cubic III–V compounds, 0.5 in cubic II–VI ones and 0.9 in ZnO, so it can close a narrow gap that is really open. Against the centre of the top levels in cells of 256 atoms, in r²SCAN without spin–orbit coupling, an alloy's valence edge was mostly within 0.04 eV, but up to 0.12 too low in alloys of very unlike anions, whose highest, partly localised level lay up to 0.18 above it. The small cell also mixes the valleys, so the conduction edge can lie 0.3 eV above the cell's lowest level, and is then uncertain by about 0.1.", "definition": "A barrier is the step in energy that a carrier meets in passing from the first layer into the second, as the mean of the superlattice's two interfaces. For electrons it is the second layer's conduction edge less the first's, and for holes the first layer's valence edge less the second's.", "barriers_eV": {"HSE06": {"electrons": -0.011, "holes": 0.296}, "HSE06 with spin–orbit coupling": {"electrons": -0.011, "holes": 0.32}}, "alignment_as_calculated": "of type II, with electrons in the second layer and holes in the first, whose edges lie 0.60 eV apart, though its smaller barrier is near enough to zero for the method's error to change the type", "first_layer": {"material": "Si0.0625Ge0.875Sn0.0625", "cell": "one special quasirandom structure of 32 atoms", "unstrained_a_by_Vegards_law_A": 5.692, "mean_strain_in_plane_percent": -1.69, "strain_along_growth_axis_percent": 1.29, "mean_tensile_stress_in_plane_GPa": -2.6, "mean_bond_lengths_A": {"Ge–Ge": 2.437, "Ge–Sn": 2.566, "Si–Ge": 2.402, "Si–Sn": 2.533}, "band_gap_eV": {"HSE06": 0.717, "HSE06 with spin–orbit coupling": 0.615}, "HSE06_valleys_above_conduction_edge_eV": {"L": [0.03, 0.01, 0.0, 0.02], "Δ": [0.07, 0.07, 0.33], "Γ": [0.19], "X": [0.22, 0.2, 0.46]}, "splitting_of_top_two_valence_bands_from_its_parents_under_this_strain_eV": 0.118, "small_cells_own_highest_level_above_the_valence_edge_eV": 0.013, "structure_before_relaxing": {"cell_A": [[7.914, 0.0, 0.0], [0.0, 7.914, 0.0], [0.0, 0.0, 11.567]], "symbols": ["Ge", "Ge", "Si", "Ge", "Ge", "Ge", "Sn", "Ge", "Ge", "Sn", "Ge", "Ge", "Ge", "Ge", "Ge", "Ge", "Si", "Ge", "Ge", "Ge", "Ge", "Ge", "Ge", "Ge", "Ge", "Ge", "Ge", "Ge", "Ge", "Ge", "Ge", "Ge"], "positions_A": [[0.0, 0.0, 0.723], [1.978, 0.0, 2.169], [1.978, 1.978, 3.615], [0.0, 1.978, 5.061], [0.0, 0.0, 6.507], [1.978, 0.0, 7.953], [1.978, 1.978, 9.399], [0.0, 1.978, 10.845], [0.0, 3.957, 0.723], [1.978, 3.957, 2.169], [1.978, 5.935, 3.615], [0.0, 5.935, 5.061], [0.0, 3.957, 6.507], [1.978, 3.957, 7.953], [1.978, 5.935, 9.399], [0.0, 5.935, 10.845], [3.957, 0.0, 0.723], [5.935, 0.0, 2.169], [5.935, 1.978, 3.615], [3.957, 1.978, 5.061], [3.957, 0.0, 6.507], [5.935, 0.0, 7.953], [5.935, 1.978, 9.399], [3.957, 1.978, 10.845], [3.957, 3.957, 0.723], [5.935, 3.957, 2.169], [5.935, 5.935, 3.615], [3.957, 5.935, 5.061], [3.957, 3.957, 6.507], [5.935, 3.957, 7.953], [5.935, 5.935, 9.399], [3.957, 5.935, 10.845]]}, "structure_after_relaxing": {"cell_A": [[7.914, 0.0, 0.0], [0.0, 7.914, 0.0], [0.0, 0.0, 11.53]], "symbols": ["Ge", "Ge", "Si", "Ge", "Ge", "Ge", "Sn", "Ge", "Ge", "Sn", "Ge", "Ge", "Ge", "Ge", "Ge", "Ge", "Si", "Ge", "Ge", "Ge", "Ge", "Ge", "Ge", "Ge", "Ge", "Ge", "Ge", "Ge", "Ge", "Ge", "Ge", "Ge"], "positions_A": [[-0.011, -0.013, 0.755], [2.007, 0.024, 2.173], [1.983, 1.884, 3.677], [0.01, 1.955, 5.038], [-0.03, -0.012, 6.48], [1.979, -0.081, 7.847], [1.984, 1.977, 9.376], [-0.099, 1.961, 10.866], [-0.095, 3.975, 0.67], [1.977, 3.931, 2.185], [1.983, 6.023, 3.675], [-0.032, 5.954, 5.039], [-0.013, 3.966, 6.457], [1.983, 4.042, 7.853], [1.984, 5.943, 9.362], [-0.011, 5.956, 10.786], [3.97, -0.011, 0.754], [5.908, -0.017, 2.161], [5.932, 1.973, 3.592], [3.948, 1.96, 5.044], [3.987, -0.012, 6.479], [5.935, 0.004, 7.926], [5.929, 1.957, 9.363], [4.055, 1.935, 10.892], [4.049, 3.974, 0.671], [5.934, 3.975, 2.175], [5.932, 5.94, 3.594], [3.99, 5.949, 5.045], [3.97, 3.966, 6.456], [5.93, 3.952, 7.931], [5.93, 5.956, 9.351], [3.969, 5.982, 10.811]]}}, "second_layer": {"material": "Si0.25Ge0.75", "cell": "one special quasirandom structure of 32 atoms", "unstrained_a_by_Vegards_law_A": 5.596, "mean_strain_in_plane_percent": 0.0, "strain_along_growth_axis_percent": -0.19, "mean_tensile_stress_in_plane_GPa": 0.2, "mean_bond_lengths_A": {"Ge–Ge": 2.441, "Si–Ge": 2.403, "Si–Si": 2.367}, "band_gap_eV": {"HSE06": 1.003, "HSE06 with spin–orbit coupling": 0.925}, "HSE06_valleys_above_conduction_edge_eV": {"Δ": [0.05, 0.04, 0.0], "X": [0.18, 0.15, 0.09], "L": [0.11, 0.12, 0.1, 0.13], "Γ": [0.69]}, "splitting_of_top_two_valence_bands_from_its_parents_under_this_strain_eV": 0.0, "small_cells_own_highest_level_above_the_valence_edge_eV": 0.003, "structure_before_relaxing": {"cell_A": [[7.914, 0.0, 0.0], [0.0, 7.914, 0.0], [0.0, 0.0, 11.192]], "symbols": ["Ge", "Ge", "Ge", "Ge", "Si", "Ge", "Ge", "Ge", "Ge", "Ge", "Ge", "Ge", "Si", "Si", "Ge", "Ge", "Ge", "Ge", "Ge", "Si", "Ge", "Ge", "Ge", "Ge", "Ge", "Ge", "Si", "Ge", "Si", "Ge", "Si", "Si"], "positions_A": [[0.0, 0.0, 0.7], [1.978, 0.0, 2.098], [1.978, 1.978, 3.498], [0.0, 1.978, 4.896], [0.0, 0.0, 6.296], [1.978, 0.0, 7.694], [1.978, 1.978, 9.094], [0.0, 1.978, 10.492], [0.0, 3.957, 0.7], [1.978, 3.957, 2.098], [1.978, 5.935, 3.498], [0.0, 5.935, 4.896], [0.0, 3.957, 6.296], [1.978, 3.957, 7.694], [1.978, 5.935, 9.094], [0.0, 5.935, 10.492], [3.957, 0.0, 0.7], [5.935, 0.0, 2.098], [5.935, 1.978, 3.498], [3.957, 1.978, 4.896], [3.957, 0.0, 6.296], [5.935, 0.0, 7.694], [5.935, 1.978, 9.094], [3.957, 1.978, 10.492], [3.957, 3.957, 0.7], [5.935, 3.957, 2.098], [5.935, 5.935, 3.498], [3.957, 5.935, 4.896], [3.957, 3.957, 6.296], [5.935, 3.957, 7.694], [5.935, 5.935, 9.094], [3.957, 5.935, 10.492]]}, "structure_after_relaxing": {"cell_A": [[7.914, 0.0, 0.0], [0.0, 7.914, 0.0], [0.0, 0.0, 11.171]], "symbols": ["Ge", "Ge", "Ge", "Ge", "Si", "Ge", "Ge", "Ge", "Ge", "Ge", "Ge", "Ge", "Si", "Si", "Ge", "Ge", "Ge", "Ge", "Ge", "Si", "Ge", "Ge", "Ge", "Ge", "Ge", "Ge", "Si", "Ge", "Si", "Ge", "Si", "Si"], "positions_A": [[-0.004, -0.005, 0.7], [1.989, -0.004, 2.1], [2.006, 1.983, 3.525], [-0.0, 1.983, 4.945], [-0.008, -0.012, 6.29], [1.959, -0.006, 7.651], [1.974, 2.008, 9.035], [-0.0, 1.987, 10.468], [-0.008, 3.963, 0.706], [1.984, 3.962, 2.094], [1.974, 5.932, 3.51], [-0.024, 5.93, 4.917], [0.017, 3.968, 6.311], [1.984, 3.962, 7.631], [2.005, 5.904, 9.051], [-0.023, 5.928, 10.438], [3.963, -0.035, 0.668], [5.927, -0.027, 2.13], [5.909, 1.987, 3.533], [3.957, 2.009, 4.921], [3.965, 0.02, 6.262], [5.955, -0.028, 7.68], [5.94, 1.983, 9.057], [3.958, 1.982, 10.46], [3.967, 3.992, 0.674], [5.931, 3.985, 2.125], [5.938, 5.928, 3.517], [3.979, 5.905, 4.894], [3.938, 3.94, 6.284], [5.928, 3.983, 7.657], [5.91, 5.93, 9.072], [3.979, 5.932, 10.431]]}}, "superlattice_before_relaxing": {"cell_A": [[7.914, 0.0, 0.0], [0.0, 7.914, 0.0], [0.0, 0.0, 34.052]], "symbols": ["Ge", "Ge", "Si", "Ge", "Ge", "Ge", "Sn", "Ge", "Ge", "Sn", "Ge", "Ge", "Ge", "Ge", "Ge", "Ge", "Si", "Ge", "Ge", "Ge", "Ge", "Ge", "Ge", "Ge", "Ge", "Ge", "Ge", "Ge", "Ge", "Ge", "Ge", "Ge", "Ge", "Ge", "Si", "Ge", "Ge", "Sn", "Ge", "Ge", "Si", "Ge", "Ge", "Ge", "Ge", "Ge", "Ge", "Ge", "Ge", "Ge", "Ge", "Ge", "Si", "Ge", "Ge", "Ge", "Ge", "Ge", "Ge", "Ge", "Si", "Si", "Ge", "Ge", "Ge", "Ge", "Ge", "Si", "Ge", "Ge", "Ge", "Ge", "Ge", "Ge", "Si", "Ge", "Si", "Ge", "Si", "Si", "Ge", "Ge", "Ge", "Ge", "Ge", "Ge", "Ge", "Ge", "Ge", "Ge", "Ge", "Si", "Ge", "Ge", "Si", "Ge"], "positions_A": [[7.903, 7.901, 0.755], [2.007, 0.024, 2.173], [1.983, 1.884, 3.677], [0.01, 1.955, 5.038], [7.884, 7.902, 6.48], [1.979, 7.833, 7.847], [1.984, 1.977, 9.376], [7.815, 1.961, 10.866], [7.819, 3.975, 0.67], [1.977, 3.931, 2.185], [1.983, 6.023, 3.675], [7.882, 5.954, 5.039], [7.901, 3.966, 6.457], [1.983, 4.042, 7.853], [1.984, 5.943, 9.362], [7.903, 5.956, 10.786], [3.97, 7.903, 0.754], [5.908, 7.897, 2.161], [5.932, 1.973, 3.592], [3.948, 1.96, 5.044], [3.987, 7.902, 6.479], [5.935, 0.004, 7.926], [5.929, 1.957, 9.363], [4.055, 1.935, 10.892], [4.049, 3.974, 0.671], [5.934, 3.975, 2.175], [5.932, 5.94, 3.594], [3.99, 5.949, 5.045], [3.97, 3.966, 6.456], [5.93, 3.952, 7.931], [5.93, 5.956, 9.351], [3.969, 5.982, 10.811], [7.903, 7.901, 12.285], [2.007, 0.024, 13.703], [1.983, 1.884, 15.208], [0.01, 1.955, 16.569], [7.819, 3.975, 12.2], [1.977, 3.931, 13.715], [1.983, 6.023, 15.205], [7.882, 5.954, 16.57], [3.97, 7.903, 12.284], [5.908, 7.897, 13.692], [5.932, 1.973, 15.123], [3.948, 1.96, 16.574], [4.049, 3.974, 12.201], [5.934, 3.975, 13.706], [5.932, 5.94, 15.124], [3.99, 5.949, 16.575], [7.91, 7.909, 17.996], [1.989, 7.91, 19.396], [2.006, 1.983, 20.821], [7.913, 1.983, 22.24], [7.906, 7.902, 23.585], [1.959, 7.908, 24.947], [1.974, 2.008, 26.331], [7.914, 1.987, 27.764], [7.906, 3.963, 18.001], [1.984, 3.962, 19.39], [1.974, 5.932, 20.806], [7.89, 5.93, 22.213], [0.017, 3.968, 23.606], [1.984, 3.962, 24.927], [2.005, 5.904, 26.347], [7.891, 5.928, 27.733], [3.963, 7.879, 17.964], [5.927, 7.887, 19.426], [5.909, 1.987, 20.828], [3.957, 2.009, 22.217], [3.965, 0.02, 23.558], [5.955, 7.886, 24.976], [5.94, 1.983, 26.353], [3.958, 1.982, 27.755], [3.967, 3.992, 17.97], [5.931, 3.985, 19.421], [5.938, 5.928, 20.812], [3.979, 5.905, 22.19], [3.938, 3.94, 23.58], [5.928, 3.983, 24.953], [5.91, 5.93, 26.367], [3.979, 5.932, 27.726], [7.91, 7.909, 29.167], [1.989, 7.91, 30.567], [2.006, 1.983, 31.992], [7.913, 1.983, 33.411], [7.906, 3.963, 29.172], [1.984, 3.962, 30.561], [1.974, 5.932, 31.977], [7.89, 5.93, 33.384], [3.963, 7.879, 29.135], [5.927, 7.887, 30.597], [5.909, 1.987, 31.999], [3.957, 2.009, 33.388], [3.967, 3.992, 29.141], [5.931, 3.985, 30.592], [5.938, 5.928, 31.984], [3.979, 5.905, 33.361]]}, "superlattice_after_relaxing": {"cell_A": [[7.914, 0.0, 0.0], [0.0, 7.914, 0.0], [0.0, 0.0, 34.052]], "symbols": ["Ge", "Ge", "Si", "Ge", "Ge", "Ge", "Sn", "Ge", "Ge", "Sn", "Ge", "Ge", "Ge", "Ge", "Ge", "Ge", "Si", "Ge", "Ge", "Ge", "Ge", "Ge", "Ge", "Ge", "Ge", "Ge", "Ge", "Ge", "Ge", "Ge", "Ge", "Ge", "Ge", "Ge", "Si", "Ge", "Ge", "Sn", "Ge", "Ge", "Si", "Ge", "Ge", "Ge", "Ge", "Ge", "Ge", "Ge", "Ge", "Ge", "Ge", "Ge", "Si", "Ge", "Ge", "Ge", "Ge", "Ge", "Ge", "Ge", "Si", "Si", "Ge", "Ge", "Ge", "Ge", "Ge", "Si", "Ge", "Ge", "Ge", "Ge", "Ge", "Ge", "Si", "Ge", "Si", "Ge", "Si", "Si", "Ge", "Ge", "Ge", "Ge", "Ge", "Ge", "Ge", "Ge", "Ge", "Ge", "Ge", "Si", "Ge", "Ge", "Si", "Ge"], "positions_A": [[7.92, 7.927, 0.773], [2.012, 0.031, 2.193], [1.983, 1.886, 3.693], [0.012, 1.956, 5.05], [7.881, 7.896, 6.479], [1.978, 7.83, 7.846], [1.982, 1.979, 9.374], [7.812, 1.964, 10.868], [7.831, 3.953, 0.678], [1.982, 3.931, 2.2], [1.988, 6.026, 3.683], [7.87, 5.955, 5.022], [7.897, 3.973, 6.455], [1.982, 4.047, 7.85], [1.984, 5.943, 9.362], [7.903, 5.955, 10.783], [3.955, 7.951, 0.754], [5.905, 7.936, 2.151], [5.931, 1.974, 3.616], [3.945, 1.96, 5.057], [3.989, 7.898, 6.482], [5.935, 0.003, 7.928], [5.929, 1.958, 9.363], [4.057, 1.937, 10.893], [4.037, 3.925, 0.66], [5.929, 3.938, 2.162], [5.925, 5.941, 3.552], [4.0, 5.951, 5.039], [3.972, 3.971, 6.458], [5.93, 3.952, 7.931], [5.93, 5.954, 9.351], [3.968, 5.98, 10.808], [7.901, 7.899, 12.281], [2.01, 0.024, 13.689], [1.985, 1.873, 15.198], [-0.0, 1.942, 16.537], [7.817, 3.978, 12.201], [1.976, 3.927, 13.716], [1.982, 6.03, 15.194], [7.905, 5.965, 16.587], [3.972, 7.899, 12.277], [5.906, 7.884, 13.687], [5.929, 1.967, 15.096], [3.958, 1.952, 16.553], [4.051, 3.978, 12.204], [5.935, 3.985, 13.711], [5.933, 5.944, 15.153], [3.967, 5.955, 16.589], [7.887, 7.926, 18.026], [1.983, 7.928, 19.407], [1.998, 1.986, 20.843], [7.914, 1.987, 22.264], [7.905, 7.896, 23.587], [1.959, 7.905, 24.947], [1.972, 2.014, 26.326], [7.918, 1.998, 27.77], [7.917, 3.94, 17.949], [1.973, 3.941, 19.383], [1.971, 5.927, 20.791], [7.891, 5.924, 22.209], [0.018, 3.973, 23.615], [1.985, 3.964, 24.925], [2.005, 5.898, 26.344], [7.894, 5.917, 27.735], [3.985, 7.919, 18.02], [5.932, 7.9, 19.474], [5.917, 2.002, 20.851], [3.958, 2.015, 22.225], [3.968, 0.016, 23.555], [5.957, 7.884, 24.981], [5.942, 1.986, 26.356], [3.954, 1.988, 27.75], [3.955, 3.946, 17.969], [5.943, 3.969, 19.392], [5.942, 5.911, 20.805], [3.979, 5.897, 22.18], [3.938, 3.943, 23.583], [5.928, 3.986, 24.955], [5.911, 5.926, 26.371], [3.977, 5.926, 27.719], [7.921, 7.906, 29.147], [1.992, 7.905, 30.559], [2.02, 1.97, 31.991], [7.901, 1.957, 33.353], [7.904, 3.966, 29.203], [2.0, 3.968, 30.582], [1.987, 5.946, 32.0], [7.874, 5.965, 33.365], [3.952, 7.875, 29.11], [5.924, 7.881, 30.541], [5.893, 1.94, 31.97], [3.97, 1.931, 33.396], [3.968, 3.996, 29.143], [5.915, 3.988, 30.62], [5.926, 5.972, 31.974], [3.995, 5.991, 33.396]]}, "run_times": ["r²SCAN+rVV10 relaxation of a strained layer in VASP, 2 runs (32 atoms): 1,491 to 1,995 s each on 16 vCPUs (AMD EPYC).", "r²SCAN and HSE06 levels of a strained layer in VASP, 2 runs (32 atoms): 3,359 to 4,434 s each on 16 vCPUs (AMD EPYC).", "r²SCAN levels of a strained layer, without and with spin–orbit coupling, in VASP, 2 runs (32 atoms): 682 to 908 s each on 16 vCPUs (Intel Xeon).", "r²SCAN relaxation of the superlattice in VASP (96 atoms): 1,498 s on 60 vCPUs (Intel Xeon)."]}